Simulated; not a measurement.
{"formula": "Y5Ir", "space_group": "C2/m", "property": "relaxed structure and formation energy", "method": {"name": "r²SCAN", "program": "dft", "known_error": "On alloys and other crystals with few anions or none in our tests, it missed measured formation enthalpies by 0.05 eV per atom and volumes by 1.5% on average. Its competing phases and elements may have used any of our builds. Put on one zero, their energies agreed within 0.13 meV per atom in nine of ten, but about one magnetic run in fifty ended in another state."}, "notes": ["A learned potential took the relaxation's first steps, and DFT finished it. No distortion of lower symmetry was looked for, except any that an order of spins or orbitals brings, so the crystal may be unstable against one.", "The values with spin–orbit coupling rest on a further run, with no atom moved and the spins started along c. All the others leave it out.", "The hull is built from a list of measured and predicted phases of these elements, in the same method. Most of those were relaxed by a learned potential and then loosely by DFT, which in a few left the potential's cell as it was.", "In our tests the cohesive energies of 22 transition metals missed by 0.4 eV per atom on average, and a compound carries its elements' errors in proportion.", "The states at the Fermi level are averaged over about 0.1 eV.", "A label such as Y1 counts that element's sites, in the structure's order.", "The formation energy is relative to hcp Y (ferromagnetic in r²SCAN, unlike the real metal; the moments lower that metal by about 40 meV per Y atom) and fcc Ir.", "Our list of phases has no other structure of this formula, so none was compared.", "r²SCAN can give a metal moments that are too large, or that the real one lacks, and can choose the wrong order."], "structure": {"cell": {"a": 12.282, "b": 3.627, "c": 8.502, "beta": 112.7}, "sites": [["Y", "2a", 0, 0, 0], ["Y", "4i", 0.3346, 0, 0.2141], ["Y", "4i", 0.3711, 0, 0.6219], ["Ir", "2c", 0, 0, 0.5]], "relaxed_in": "r²SCAN", "before_relaxation": {"source": "a calculated one from the Alexandria database", "space_group": "C2/m", "cell": {"a": 12.155, "b": 3.638, "c": 8.37, "beta": 111.92}, "sites": [["Y", "2a", 0, 0, 0], ["Y", "4i", 0.3353, 0, 0.2125], ["Y", "4i", 0.3686, 0, 0.6277], ["Ir", "2c", 0, 0, 0.5]]}}, "values": {"formation_energy_eV_per_atom": -0.302, "energy_above_hull_meV_per_atom": 98, "cohesive_energy_eV_per_atom": 4.92, "band_gap_eV": 0.0, "states_at_fermi_level_per_eV_per_atom": 0.67, "unenhanced_sommerfeld_coefficient_mJ_per_K2_per_mol_of_atoms": 1.58, "density_g_per_cm3": 6.05, "volume_Å3_per_atom": 29.11, "magnetic_order": "antiferromagnetic", "kind_of_order_is_decided_in_this_method": true, "net_moment_μB_per_formula_unit": 0.0, "formation_energy_with_spin_orbit_eV_per_atom": -0.294, "band_gap_with_spin_orbit_eV": 0.0, "states_at_fermi_level_with_spin_orbit_per_eV_per_atom": 0.67, "dimensions_of_bonding": 3, "is_polar": false, "nearest_neighbours_Å": {"Y–Ir": 2.85, "Y–Y": 3.32}, "neighbours": {"Y1": "12 Y at 3.49 to 3.80 Å", "Y2": "2 Ir at 3.08 Å and 11 Y at 3.32 to 3.87 Å", "Y3": "2 Ir at 2.85 Å (79° apart) and 10 Y at 3.32 to 3.79 Å", "Ir": "8 Y (4 at 2.85 and 4 at 3.08 Å) [cube]"}, "shortest_distances_of_other_pairs_Å": {"Ir–Ir": 3.63}, "lowest_mixture_of_other_formulas": [{"formula": "Y5Ir2", "space_group": "C2/c", "share_of_atoms": 0.583, "formation_energy_eV_per_atom": -0.685, "structure_is_from": "the Materials Project"}, {"formula": "Y", "share_of_atoms": 0.417}], "energy_above_that_mixture_meV_per_atom": 98}, "run_times": {"relaxation_and_ground_state": ["The learned potential PET-MAD, first guess at the structure, which DFT may not use (6 atoms): 12 s on 4 vCPUs (AMD EPYC).", "r²SCAN single point, 7 runs (6 atoms): from 6 s (200 k-points, light settings) to 39 s (240 k-points, spin-polarised, light settings) on 4 vCPUs, summing to 3.4 min.", "r²SCAN single point, 7 runs (spin-polarised): from 14 s to 57 s (both of those: 12 atoms, 120 k-points, light settings) on 16 vCPUs, summing to 4.4 min.", "r²SCAN relaxation, 3 runs (spin-polarised): from 44 s (12 atoms, 120 k-points, 4 steps) to 73 s (6 atoms, 240 k-points, 6 steps) on 16 vCPUs (Intel Xeon), summing to 3.0 min.", "r²SCAN single point with band energies (12 atoms, 270 k-points, bands at 204 k-points, spin-polarised): 53 s on 16 vCPUs (AMD EPYC).", "r²SCAN single point with density of states (12 atoms, 70 k-points, 560-point k-mesh for the density of states, spin-polarised): 19 s on 16 vCPUs (AMD EPYC).", "r²SCAN+SOC single point with density of states (12 atoms, 70 k-points, 560-point k-mesh for the density of states): 5.4 min on 16 vCPUs (Intel Xeon).", "Together these used 4.0 vCPU-hours."]}}